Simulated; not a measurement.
{"formula": "ScI3", "space_group": "R-3", "property": "electronic permittivity and Born charges", "method": {"name": "HSE06 perturbation theory, with the ions held, on the structure from r²SCAN+rVV10", "program": "dft", "known_error": "In our tests of HSE06 on 19 crystals without moments, the electronic permittivity was typically 2% from the measured one, and at worst 35% too low."}, "notes": ["The indices and the reflectance, at normal incidence, hold well below the gap and above the vibrations, and the polarisability is by Clausius and Mossotti's relation. A single permittivity is a mean over directions, and the single index and the reflectance follow from the mean electronic permittivity. The principal indices are listed lowest first, and the birefringence is their spread.", "Tensors have x along a and y in the plane of a and b, and a Born tensor is that of the atom at its site's listed position, with a row for each direction of the field.", "The structure's stability wasn't tested in HSE06.", "The values leave out spin–orbit coupling.", "The remaining notes are on the crystal's structure and ground state.", "The gap of a halide in r²SCAN+rVV10 is typically 25 to 35% too narrow, by our tests.", "With spin–orbit coupling a gap in r²SCAN+rVV10 is usually too narrow, so it needn't be nearer the real one than the gap without."], "structure": {"cell": {"a": 7.173, "c": 20.402}, "sites": [["Sc", "6c", 0, 0, 0.1664], ["I", "18f", 0.0007, 0.3459, 0.4182]], "relaxed_in": "r²SCAN+rVV10", "starting_structure": "a calculated one from the Materials Cloud three-dimensional crystals database, as copied in the data set Massive Atomic Diversity"}, "values": {"electronic_permittivity": 4.62, "refractive_index": 2.15, "principal_refractive_indices": [2.039, 2.204, 2.204], "birefringence": 0.164, "reflectance_below_the_gap": 0.133, "electronic_polarisability_Å3_per_formula_unit": 19.8, "electronic_permittivity_tensor": [[4.86, 0, 0], [0, 4.86, 0], [0, 0, 4.16]], "born_charges_e": [{"site": "Sc", "mean": 3.37, "tensor": [[3.92, 0, 0], [0, 3.92, 0], [0, 0, 2.27]]}, {"site": "I", "mean": -1.12, "tensor": [[-1.63, -0.55, 0.18], [-0.55, -0.98, -0.3], [0.2, -0.31, -0.76]]}]}, "ground_state": {"method": "r²SCAN+rVV10", "program": "dft", "energy_above_hull_meV_per_atom": 0, "magnetic_order": "none"}, "run_times": {"this_property": ["HSE06 single point (8 atoms, 16 k-points): 11 s on 16 vCPUs (AMD EPYC).", "HSE06 DFPT permittivity and Born charges with their ground state (8 atoms, 16 k-points, further k-points of its own for the field's response): 80 s on 16 vCPUs (AMD EPYC).", "Together these used 24 vCPU-minutes."]}}